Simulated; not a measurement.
{"formula": "Ni8RhSe8", "space_group": "Fm-3m", "property": "electric field gradients and quadrupole couplings", "method": {"name": "r²SCAN", "program": "our DFT code", "known_error": "In our tests on 74 crystals, none a known magnet or with a U, 83 quadrupole couplings lay typically 10% from the measured ones, but small ones can be far off, and in four salts with nearly degenerate d orbitals Fe's Mössbauer splittings were mostly 1.6 to 3 times too large."}, "notes": ["The gradients are for atoms at rest. Vzz is the tensor's principal value of largest size. A coupling is the size of eQVzz/h, for the isotope's tabulated quadrupole moment Q (Stone, IAEA, INDC(NDS)-0833, 2021). A site's number counts its element's sites in the structure's order.", "The gradient at Ni is less sure than the known error says. In our repeats of gradients over 0.3 × 10²¹ V/m² that passed our other checks, our DFT code's and VASP's sizes differed by over a quarter at 17 of 48 sites of Ni and 12 of 44 of Ir, against 4% of all others.", "The gradients are those of the magnetic state, whose order, uneven filling of the orbitals or slight distortion can give a site a gradient or an asymmetry that the structure's symmetry forbids. Where it makes a site's atoms differ, the largest is given. An NQR line leaves out the hyperfine field of that order, which would split it."], "caution": "Some of these results are doubtful; see the notes after them.", "structure": {"cell": {"a": 10.498}, "sites": [["Ni", "32f", 0.3762, 0.3762, 0.3762], ["Rh", "4a", 0, 0, 0], ["Se", "8c", 0.25, 0.25, 0.25], ["Se", "24e", 0.2408, 0, 0]], "relaxed_in": "r²SCAN", "starting_structure": "a guess, made by putting other elements into another crystal's structure, and relaxing or resizing it with learned potentials"}, "values": {"sites": {"Ni": {"Vzz_1e21_V_per_m2": -4.54, "asymmetry": 0.0, "Vzz_axis": "along ⟨111⟩ (towards a neighbouring Se)", "isotope": "61Ni", "quadrupole_coupling_size_MHz": 17.8, "highest_NQR_line_MHz": 8.89}, "Rh": {"Vzz_1e21_V_per_m2": 0.0}, "Se1": {"Vzz_1e21_V_per_m2": 0.0}, "Se2": {"Vzz_1e21_V_per_m2": 2.86, "asymmetry": 0.0}}}, "ground_state": {"method": "r²SCAN", "program": "our DFT code", "energy_above_hull_meV_per_atom": 8, "magnetic_order": "ferromagnetic", "kind_of_order_is_decided_in_this_method": false}, "notes_on_the_results": {"notes": ["Among the atoms of Ni, Vzz lies along 4 different directions.", "By Löwdin's projections, Ni's d orbitals hold 8.86 electrons, and dxy + dx²−y² − (dxz + dyz)/2 − dz² is −0.11, with z along the axis of Vzz. These counts move charge from anions to cations, so they compare only between sites with like neighbours, and to about 0.03 electron. A positive imbalance makes Vzz more positive, but uneven p orbitals, which aren't counted, often outweigh it.", "At Se2, a coarser mesh of k-points may change the gradient by up to a quarter, or by 0.04 × 10²¹ V/m² where it is small.", "The remaining notes are on the crystal's structure and ground state.", "The magnetic order is undecided, since the lowest states are too close to rank with confidence. DFT often gives a metal weak moments that the real one lacks, so this one's may not be real."]}, "run_times": {"this_property": ["Our DFT code, r²SCAN single point with electric field gradients, 2 runs (17 atoms, spin-polarised): 30 s (7×7×7 k-mesh) and 35 s (9×9×9 k-mesh) on 16 vCPUs (AMD EPYC).", "Our DFT code, r²SCAN single point (17 atoms, 432 k-points, spin-polarised): 34 s on 16 vCPUs (AMD EPYC).", "Together these used 26 vCPU-minutes."]}}